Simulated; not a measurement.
{"formula": "Tl2FeHfO6", "space_group": "R3", "property": "band gap", "method": {"name": "HSE06, without phonons or spin–orbit coupling", "program": "dft", "known_error": "In our tests on 44 magnetic insulators of 3d metals, HSE06 missed the measured gap, mostly an edge of absorption, by 0.7 eV on average, and was usually too wide."}, "notes": ["Whether the gap is direct is judged in the zone of the magnetic cell, which is twice as large as the crystal's primitive cell and folds its bands.", "Spin–orbit coupling, which is left out, may narrow or close this gap.", "In our tests on 202 insulators with thallium, it took 0.15 eV off the gap in the median, and up to 1.0.", "HSE06 can hold up moments and open a false gap in a compound that is really a metal, as many with one d electron or a mixed valence are.", "HSE06 with spin–orbit coupling isn't set up here for magnets.", "The remaining notes are on the crystal's structure and ground state.", "r²SCAN+U can choose the wrong magnetic order, or give one to a crystal that really has none."], "caution": "The crystal's structure or ground state is in some doubt; see the notes after the results.", "structure": {"cell": {"a": 5.564, "c": 14.252}, "sites": [["Tl", "3a", 0, 0, 0], ["Tl", "3a", 0, 0, 0.4812], ["Fe", "3a", 0, 0, 0.7239], ["Hf", "3a", 0, 0, 0.2247], ["O", "9b", 0.0571, 0.3418, 0.3002], ["O", "9b", 0.0894, 0.7488, 0.7954]], "relaxed_in": "r²SCAN+U (U = 2.5 eV on Fe)", "starting_structure": "a calculated one from the Alexandria database"}, "values": {"band_gap_eV": 0.25, "gap_type": "indirect", "least_direct_gap_eV": 0.92, "band_gap_with_spin_orbit_eV": null, "sizes_of_the_largest_moments_within_atomic_spheres_μB": {"Fe": 4.01, "Tl": 0.17}}, "ground_state": {"method": "r²SCAN+U", "program": "dft", "energy_above_hull_meV_per_atom": 141, "band_gap_eV": 0.0, "band_gap_with_spin_orbit_eV": 0.0, "magnetic_order": "antiferromagnetic"}, "notes_on_the_results": {"notes": ["The remaining notes are on the crystal's structure and ground state.", "The crystal comes out as a metal with its U, which suits insulators: a U favours moments, and an order of charges or orbitals that would open a gap can be missed."]}, "run_times": {"this_property": ["HSE06 single point with band energies, 3 runs (20 atoms, 64 k-points, spin-polarised): from 3.1 min (bands at 4 k-points) to 3.8 min (bands at 3 k-points) on 16 vCPUs (Intel Xeon), summing to 11 min.", "PBEsol+U single point, 2 runs (20 atoms, 16 k-points, spin-polarised): 10 to 11 s each on 4 vCPUs (Intel Xeon).", "PBEsol+U search for the lowest filling of the orbitals (20 atoms, 16 k-points, spin-polarised, light settings): 24 s on 4 vCPUs (Intel Xeon).", "Together these used 2.9 vCPU-hours."]}}